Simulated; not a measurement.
{"formula": "AlNbO4", "space_group": "C2/m", "property": "spin–orbit splittings at the band edges", "method": {"name": "r²SCAN with spin–orbit coupling", "program": "dft", "known_error": "In our tests on 11 semiconductors with no atom heavier than tellurium, r²SCAN's split-off energies were typically 5% under the measured ones (in Carrier and Wei, arXiv:cond-mat/0403409), while its gaps are usually too narrow, and its spin splittings have had only one test against measurement (Sakano et al., arXiv:1205.3005)."}, "notes": ["The bands, and so the gap, were made self-consistent with spin–orbit coupling, with no atom moved.", "The crystal has an inversion, which with time reversal keeps every level twofold, so no band's spins are split.", "Coordinates of k are in the reciprocal axes of the conventional cell.", "The remaining notes are on the crystal's structure and ground state.", "A crystal with this formula and space group has been made, but this one began from another, predicted structure, and needn't have the same arrangement of atoms.", "In a wide-gap oxide of Ti, V, Nb, Ta, Mo or W, the gap in r²SCAN is typically 0 to 15% below the measured edge of absorption, by our tests."], "caution": "The crystal's structure or ground state is in some doubt; see the notes after the results.", "structure": {"cell": {"a": 12.052, "b": 3.76, "c": 13.015, "beta": 106.65}, "sites": [["Al", "4i", 0.0946, 0, 0.3439], ["Al", "4i", 0.195, 0, 0.1537], ["Nb", "4i", 0.1074, 0, 0.8655], ["Nb", "4i", 0.1979, 0, 0.6347], ["O", "4i", 0.0573, 0, 0.188], ["O", "4i", 0.0621, 0, 0.683], ["O", "4i", 0.1332, 0, 0.0086], ["O", "4i", 0.1379, 0, 0.4924], ["O", "4i", 0.258, 0, 0.3223], ["O", "4i", 0.269, 0, 0.8289], ["O", "4i", 0.3522, 0, 0.1469], ["O", "4i", 0.3693, 0, 0.6525]], "relaxed_in": "r²SCAN", "starting_structure": "a calculated one from the Materials Project"}, "values": {"r²SCAN_gap_without_the_coupling_eV": 3.39, "r²SCAN_gap_with_the_coupling_eV": 3.39, "valence_top_at": "near k = (0.97, 0.19, −0.53)", "conduction_bottom_at": "Γ", "valence_spin_splitting_meV": 0, "valence_spin_splitting_coefficient_α_eV_Å": 0, "conduction_spin_splitting_meV": 0, "conduction_spin_splitting_coefficient_α_eV_Å": 0}, "ground_state": {"method": "r²SCAN", "program": "dft", "energy_above_hull_meV_per_atom": 39, "magnetic_order": "none"}, "notes_on_the_results": {"notes": ["Without the coupling, neither edge is a threefold level that lies clear of the other bands, so no split-off energy is given.", "The remaining notes are on the crystal's structure and ground state.", "The crystal lies 39 meV per atom above another structure of this formula, one from the Materials Project in space group C2/m too but with its atoms arranged differently."]}, "run_times": {"this_property": ["r²SCAN+SOC single point with band energies (24 atoms, 36 k-points, with a search for the band edges over many further k-points): 20 s on 16 vCPUs (AMD EPYC)."]}}